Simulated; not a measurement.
{"formula": "PrCdGa", "space_group": "P-62m", "property": "orbital make-up of the electronic states", "method": {"name": "r²SCAN, with Löwdin's projections of the states", "program": "our DFT code", "known_error": "In our tests on 61 crystals, our DFT code and VASP agreed within 0.05 eV on a centre and 1 point on a share nine times in ten, but another choice of orbitals often changes a share by 10 to 60% of itself, and typically moves a centre by 0.1 eV, or by 0.3 for an early metal's d and 0.7 for a metal's p."}, "notes": ["Our DFT code projects the states on free atoms' orbitals, made orthogonal by Löwdin's method, and our own script averages over energy, so counts and shares are approximate.", "A shell's centre is the mean energy of the middle 80% of its filled states, over all its element's atoms, and its marks are the means around their 10% and 90% points. Its count includes its share of the bonds, so a formally empty shell has one too.", "In our tests against measurement (in arXiv:1505.05245 and arXiv:2007.11150), r²SCAN put the d states of Zn and Cd 1.6 to 3.2 eV too high.", "Energies are from the Fermi level, and states are counted down to −17 eV. A shell may have gaps between its marks, so its centre is a mean and needn't be a level. Weight in a distant band can pull a mark far out, and the centre too.", "Densities of states are of both spins, and are converged to about 5%, except beside narrow peaks and in dips. Those at the Fermi level are averaged over about 0.1 eV, so beside a steep edge they take in its tail.", "The rest of the states lies in shells that aren't named, such as most elements' outer s, or in no orbital, as between the atoms. Most metals' empty p shells aren't projected on, so their neighbours' counts and shares take in part of that weight.", "The d shell of Pr is wide enough to take in part of the neighbours' states, so its weight in the filled states and at the Fermi level can be too high.", "The remaining notes are on the crystal's structure and ground state.", "Pr is calculated as trivalent, with its 4f electrons held in the core, so their moment and levels are left out. Its PAW file is pslibrary's, regenerated with an added f projector that was set by agreement with VASP."], "values": {"filled_shells": {"Pr 5d": {"electrons_per_atom": 2.3, "centre_eV": -1.96, "lower_mark_eV": -5.9, "upper_mark_eV": -0.5}, "Cd 4d": {"electrons_per_atom": 9.9, "centre_eV": -9.2, "lower_mark_eV": -9.5, "upper_mark_eV": -9.0}, "Ga 4s": {"electrons_per_atom": 1.3, "centre_eV": -6.18, "lower_mark_eV": -8.5, "upper_mark_eV": -3.1}, "Ga 4p": {"electrons_per_atom": 2.8, "centre_eV": -1.87, "lower_mark_eV": -4.9, "upper_mark_eV": -0.6}}, "states_at_the_fermi_level_per_eV_per_atom": 0.13, "mean_states_per_eV_per_atom_in_ranges_from_the_fermi_level": {"−1.5 to 0 eV": 0.64, "−0.3 to 0 eV": 0.17, "0 to 0.3 eV": 0.23, "0 to 1.5 eV": 0.55}, "shares_at_the_fermi_level_percent": {"Pr 5d": 64, "Ga 4p": 25, "Cd 4d": 1, "the rest": 10}, "states_at_the_fermi_level_per_eV_per_atom_of_its_element": {"Pr 5d": 0.25, "Cd 4d": 0.003, "Ga 4s": 0.002, "Ga 4p": 0.1}}, "structure": {"cell": {"a": 7.445, "c": 4.517}, "sites": [["Pr", "3f", 0.4201, 0, 0], ["Cd", "3g", 0.7533, 0, 0.5], ["Ga", "1a", 0, 0, 0], ["Ga", "2d", "1/3", "2/3", 0.5]], "relaxed_in": "r²SCAN", "starting_structure": "a calculated one from the Materials Project"}, "ground_state": {"method": "r²SCAN", "program": "our DFT code", "energy_above_hull_meV_per_atom": 9, "magnetic_order_without_4f_moments": "none"}, "notes_on_the_results": {"notes": ["Within 1.5 eV of the Fermi level the density of states, per eV and atom and averaged over about 0.1 eV, is highest (1.09) at −1.00 eV. It stays above half of that from −1.68 to −0.43 eV, which reaches beyond those 1.5 eV. Within 1.5 eV of the Fermi level it is lowest (0.11) at −0.05 eV."]}, "run_times": {"this_property": ["Our DFT code, r²SCAN single point with density of states (9 atoms, 288 k-points, 1,500-point k-mesh for the density of states): 29 s on 16 vCPUs (AMD EPYC)."]}}